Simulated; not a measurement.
{"fragment": "SiH2Cl", "formula": "SiH2Cl", "covered_by": "(CH3)3CN*, 4 in the cell, or 2.4 a nm²", "face": "tetragonal MoSi₂(112)", "about": "Part of a network of reactions for the thermal atomic layer deposition of MoSi2 on itself. The slab was cut from the crystal at rev-vdW-DF2's lattice (a = 3.215, c = 7.867 Å), and is 8.3 Å thick, with its lowest 57% of atoms held and Si outermost. In rev-vdW-DF2 it had the lowest surface energy of 19 endings of 9 low-index faces that aren't polar, each in its smallest cell, at chemical potentials midway between those of the film's equilibria with its two neighbouring solids. In rev-vdW-DF2's tests of this slab with Cl, CO and an adatom, a finer k-mesh than the energies' moved an energy of adsorption by up to 0.02 eV (1.8%), a wider cell (where the site was the same) by 0.03 eV (2.3%), and more held layers by 0.09 eV (7.4%), where the percentages are of those energies' mean size. Its outer atoms shift off their symmetric places, in patterns that lie within 0.02 eV a cell of one another. The film is taken to be this form of the crystal, though it may grow in another, or be amorphous.", "method": "Plane-wave PAW DFT in our DFT code. rev-vdW-DF2 made the structures and vibrations, from starts that learned potentials proposed, and r²SCAN+rVV10, optB88-vdW and RPBE are single points on those structures. optB88-vdW is close kin to rev-vdW-DF2, so their agreement shows little. RPBE has no dispersion, so it binds large fragments too weakly, to the slab and to each other. A star marks what is adsorbed. Energies are electronic, with no zero-point energy unless they say so. PET-MAD ran with D3 dispersion. The slab is Mo32Si80, with its lowest 64 atoms held, in a cell of 1.65 nm² by 25 Å, with a dipole correction. Its k-mesh is 2×2 shifted for structures and 2×2 shifted for energies, which are extrapolated from a Gaussian smearing of 0.2 eV. Each energy had a search for lower electronic states. rev-vdW-DF2's also tested for a magnet, and the other methods have spin only where it found one. In a bond or a structure the slab's atoms are marked (s) and the layer's (l), and z is from the slab's highest atom under the layer alone. Atoms count as bonded within 1.22 times the sum of their covalent radii plus 0.1 Å, and hollows of different stacking aren't told apart. Wavenumbers are with the slab held still, so by the reduced mass the stretch of a bond to one of its atoms is too low, by up to about half where that atom is much the lighter. The layer is held still too, so the stretch of a heavy atom's bond to one of its light atoms can be several times too low. The layer's copies are spectators, and whatever the equation names is added to them. Every structure has that same count, which stay whole on the slab but are arranged anew, and its energy is taken against the layer alone, as its own search arranged it, which needn't be the lowest way. What is added can squeeze the spectators into the rest of a small cell, which can cost more than on a wide face at this coverage. Only a metal atom that is added, bare or in a complex, may bond to spectators, and not if one of its ligands is their like. Any other bond to one counts as another species, and so as another step. Whether such a layer would form, or last at a process's temperature, isn't tested here.", "the_layer_alone_in_rev-vdW-DF2": {"copies_by_their_bonds": {"N to 1 Mo and 2 Si": 4}}, "known_errors": ["Against 9 binding energies of H, O and small molecules on Ru, Rh and Ir, derived from measurements, the mean absolute error was 0.33 eV (29% of the mean size) in rev-vdW-DF2, 0.49 (43%) in r²SCAN+rVV10, 0.33 (29%) in optB88-vdW and 0.29 (25%) in RPBE. In rev-vdW-DF2, all of them were too strong. RPBE's error is mostly that of NH₃ and two alkanes, which it binds too weakly or not at all. In rev-vdW-DF2, 7 differences between them of over 0.2 eV (0.61 on average) were 25% off, and 100% had the right sign. So rev-vdW-DF2 missed our pass mark (0.2 eV and 25%, with differences under 50% off and 85% right in sign). Trends between faces are barely tested. No measured case had a halogen, a precursor or a large ligand, or was on Mo or a compound.", "That check is of clean faces. Among spectators only two values were checked, water's binding among O on Ru and CO's barrier to burning among O on Rh (with 0.44 of a layer, against the measured 0.5), and the mean absolute error was 0.18 eV (20% of the mean size) in rev-vdW-DF2, 0.33 (37%) in r²SCAN+rVV10, 0.18 (21%) in optB88-vdW and 0.27 (30%) in RPBE. These are too few for a pass.", "A lower arrangement may exist. A fragment that is no step's reactant has seldom had such a start.", "Of 161 random states and tops on covered faces, a search twice as long from another seed found one lower by over 0.1 eV for 29 (18%), by 1.12 eV at most, and only a higher one for 25. It found one for 1 of the 2 that had none.", "In 14 random cases with no spin in the narrower cells, VASP's r²SCAN+rVV10 gave the saddles' heights over their two ends within 0.008 eV of this program's on average (1.0% of their mean size), and 0.04 eV at worst."], "search": "The learned potential PET-MAD relaxed 72 starts, and then 32 changes to the lowest. Some were set aside, as it broke up (5 starts); it bonded to a spectator (4 starts). Another learned potential relaxed the lowest again. DFT relaxed 2 of the proposed structures.", "reaction": "SiH4(g) + HCl(g) → SiH2Cl* + 1.5 H2(g)", "its_energy_eV": {"covered": {"rev-vdW-DF2": -1.34, "r²SCAN+rVV10": -1.44, "optB88-vdW": -1.41, "RPBE": -0.36, "range": "1.08 eV, 95% of their mean size (0.10 eV without RPBE)", "signs": "agree"}, "clean": {"rev-vdW-DF2": -1.66, "r²SCAN+rVV10": -1.76, "optB88-vdW": -1.73, "RPBE": -1.16}}, "rise_from_the_clean_face_eV": {"rev-vdW-DF2": 0.32, "r²SCAN+rVV10": 0.31, "optB88-vdW": 0.31, "RPBE": 0.8, "range": "0.49 eV, 113% of their mean size (0.01 eV without RPBE)", "signs": "agree"}, "in_rev-vdW-DF2": {"bonded": "Si to 1 Si", "bonded_on_the_clean_face": "Si to 1 Si", "bonds_to_the_slab_Å": {"Si1–Si(s)": [2.39]}, "own_bonds_Å": {"Si1–H2": 1.49, "Si1–H3": 1.49, "Si1–Cl4": 2.13}, "bader_charge_e": -0.23, "bader_charges_e": {"Si1": 1.82, "H2": -0.65, "H3": -0.65, "Cl4": -0.76}, "work_function_eV": {"the_layer_alone": 3.35, "with_it": 3.71}, "wavenumbers_cm-1": "62 76 118 186 272 447 457 660 743 884 2189 2209", "to_the_nearest_spectators_Å": ["H3–H(l) 2.01", "Si1–H(l) 2.64", "Si1–H(l) 2.71"], "structure_Å": "Si1 0.00 0.00 2.27; H2 1.43 0.39 2.36; H3 -0.77 1.27 2.24; Cl4 -0.40 -0.74 4.22; Si(s) -0.35 -1.08 0.17; H(l) -2.53 2.16 2.65; H(l) 1.08 -2.41 2.34; H(l) -2.60 -0.55 1.78"}, "notes": ["Some of the clean face's values are from a cell of another width."], "doubts": ["Some of these results are doubtful; see the notes after them."], "notes_on_the_results": {"doubts": ["In rev-vdW-DF2 1 of 5 starts of SiH2Cl* on the clean face didn't stay as they were. The lowest of those became SiHCl* + H*, 0.42 eV below the given state, which may be short-lived."]}, "run_times": ["a search for a fragment's layers with the learned potential PET-MAD (224 atoms): 6,146 s on 16 vCPUs (AMD EPYC).", "anneals by molecular dynamics, and relaxations with a learned potential, and not DFT (168 atoms): 145 s on one shared H100.", "relaxations with a learned potential, and not DFT, 2 runs (168 to 172 atoms): 1 to 2 s each on one shared H100.", "rev-vdW-DF2 relaxation of a slab in our DFT code, 4 runs (168 to 172 atoms): 152 to 233 s each on 16 vCPUs (AMD EPYC).", "rev-vdW-DF2 single point on a slab in our DFT code, with a search for lower electronic states, 4 runs (168 to 172 atoms): 89 to 353 s each on 16 vCPUs (AMD EPYC, Intel Xeon).", "a search for a fragment's poses with the learned potential PET-MAD (116 atoms): 339 s on 16 vCPUs (Intel Xeon).", "a search for a fragment's poses among spectators with the learned potential PET-MAD (172 atoms): 617 s on 16 vCPUs (AMD EPYC).", "r²SCAN+rVV10 single point on a slab in our DFT code, with a search for lower electronic states, 2 runs (168 to 172 atoms): 99 to 264 s each on 16 vCPUs (AMD EPYC, Intel Xeon).", "optB88-vdW single point on a slab in our DFT code, with a search for lower electronic states, 2 runs (168 to 172 atoms): 41 to 133 s each on 16 vCPUs (AMD EPYC, Intel Xeon).", "RPBE single point on a slab in our DFT code, with a search for lower electronic states, 2 runs (168 to 172 atoms): 28 to 65 s each on 16 vCPUs (AMD EPYC, Intel Xeon).", "rev-vdW-DF2 force constants of an adsorbate by finite differences in our DFT code (172 atoms): 901 s on 16 vCPUs (Intel Xeon)."]}